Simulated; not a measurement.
{"formula": "Hf5NbFe4", "space_group": "P4/mmm", "property": "relaxed structure and formation energy", "method": {"name": "r²SCAN", "program": "our DFT code", "known_error": "On magnetic metals in our tests, it missed measured formation enthalpies by 0.08 eV per atom and volumes by 2% on average. Its competing phases and elements may have used any of our builds. Put on one zero, their energies agreed within 0.13 meV per atom in nine of ten, but about one magnetic run in fifty ended in another state."}, "notes": ["A learned potential took the relaxation's first steps, and DFT finished it. No distortion of lower symmetry was looked for, except any that an order of spins or orbitals brings, so the crystal may be unstable against one.", "The values with spin–orbit coupling rest on a further run, with no atom moved and the spins started along c. All the others leave it out. In our tests on six compounds, our DFT code and VASP differed by 0.01 eV per atom on average in the coupling's effect on the formation energy.", "The hull is built from a list of measured and predicted phases of these elements, in the same method. Most of those were relaxed by a learned potential and then loosely by DFT, which in a few left the potential's cell as it was.", "In our tests the cohesive energies of 22 transition metals missed by 0.4 eV per atom on average, and a compound carries its elements' errors in proportion.", "The states at the Fermi level are averaged over about 0.1 eV.", "A label such as Hf1 counts that element's sites, in the structure's order.", "The formation energy is relative to hcp Hf, bcc Nb and ferromagnetic bcc Fe.", "Our list of phases has no other structure of this formula, so none was compared.", "r²SCAN puts the magnetic metals Cr, Fe and Co too low in energy beside many of their compounds, so one that has been made can seem unstable, most of all where that element is among its competing phases. In our tests, the formation energies of CoSb, Co₂P, Zr₂Co, HfCo₂, FeGe, FeSi and Cr₃Si lay about 0.1 to 0.2 eV per atom above measured ones, but those of Pt's alloys with Cr or Fe (CrPt₃, FePt, FePt₃ and Fe₃Pt) lay about as far below.", "r²SCAN can give a metal moments that are too large, or that the real one lacks, and can choose the wrong order."], "values": {"formation_energy_eV_per_atom": -0.077, "energy_above_hull_meV_per_atom": 77, "cohesive_energy_eV_per_atom": 5.77, "band_gap_eV": 0.0, "states_at_fermi_level_per_eV_per_atom": 0.51, "unenhanced_sommerfeld_coefficient_mJ_per_K2_per_mol_of_atoms": 1.19, "density_g_per_cm3": 12.24, "volume_Å3_per_atom": 16.4, "magnetic_order": "antiferromagnetic", "kind_of_order_is_decided_in_this_method": true, "net_moment_μB_per_formula_unit": 0.0, "formation_energy_with_spin_orbit_eV_per_atom": -0.089, "band_gap_with_spin_orbit_eV": 0.0, "states_at_fermi_level_with_spin_orbit_per_eV_per_atom": 0.52, "dimensions_of_bonding": 3, "is_polar": false, "nearest_neighbours_Å": {"Hf–Fe": 2.7, "Hf–Nb": 3.02}, "neighbours": {"Hf1": "8 Fe at 2.72 Å and 6 Hf (2 at 3.10 and 4 at 3.16 Å)", "Hf2": "8 Fe (4 at 2.71 and 4 at 2.74 Å) and 6 Hf (1 at 3.09, 1 at 3.10 and 4 at 3.16 Å)", "Hf3": "4 Fe at 2.70 Å, 4 Nb at 3.02 Å and 5 Hf (1 at 3.09 and 4 at 3.16 Å)", "Nb": "8 Hf at 3.02 Å and 4 Nb at 3.16 Å", "Fe1": "8 Hf (4 at 2.71 and 4 at 2.72 Å) and 6 Fe (1 at 3.12, 1 at 3.13 and 4 at 3.16 Å)", "Fe2": "8 Hf (4 at 2.70 and 4 at 2.74 Å) and 5 Fe (1 at 3.13 and 4 at 3.16 Å)"}, "shortest_distances_of_other_pairs_Å": {"Nb–Fe": 3.54}, "lowest_mixture_of_other_formulas": [{"formula": "HfFe2", "space_group": "Fd-3m", "share_of_atoms": 0.6, "formation_energy_eV_per_atom": -0.256, "structure_is_from": "the Materials Project"}, {"formula": "Hf", "share_of_atoms": 0.3}, {"formula": "Nb", "share_of_atoms": 0.1}], "energy_above_that_mixture_meV_per_atom": 77}, "structure": {"cell": {"a": 3.157, "c": 16.457}, "sites": [["Hf", "1a", 0, 0, 0], ["Hf", "2g", 0, 0, 0.1886], ["Hf", "2g", 0, 0, 0.3766], ["Nb", "1d", 0.5, 0.5, 0.5], ["Fe", "2h", 0.5, 0.5, 0.0947], ["Fe", "2h", 0.5, 0.5, 0.2848]], "relaxed_in": "r²SCAN", "before_relaxation": {"source": "a calculated one from the Alexandria database", "space_group": "P4/mmm", "cell": {"a": 3.143, "c": 16.558}, "sites": [["Hf", "1a", 0, 0, 0], ["Hf", "2g", 0, 0, 0.1894], ["Hf", "2g", 0, 0, 0.3782], ["Nb", "1d", 0.5, 0.5, 0.5], ["Fe", "2h", 0.5, 0.5, 0.0946], ["Fe", "2h", 0.5, 0.5, 0.2839]]}}, "run_times": {"relaxation_and_ground_state": ["The learned potential PET-OMat, first guess at the structure, which DFT may not use (10 atoms): 9 s on 4 vCPUs (Intel Xeon).", "Our DFT code, r²SCAN single point, 15 runs (10 atoms): from 22 s (256 k-points, light settings) to 6.0 min (512 k-points, spin-polarised) on 4 vCPUs (Intel Xeon), summing to 39 min.", "Our DFT code, r²SCAN single point, 17 runs (spin-polarised): from 20 s (20 atoms, 98 k-points, light settings) to 2.9 min (40 atoms, 64 k-points, light settings) on 16 vCPUs (Intel Xeon), summing to 23 min.", "Our DFT code, r²SCAN relaxation, 11 runs: from 13 s (10 atoms, 288 k-points, 5 steps) to 3.7 min (20 atoms, 256 k-points, spin-polarised, 4 steps) on 16 vCPUs (Intel Xeon), summing to 18 min.", "Our DFT code, r²SCAN single point, 7 runs (20 atoms, 128 k-points, spin-polarised, light settings): 91 s to 2.6 min each on 16 vCPUs (Intel Xeon), summing to 14 min.", "Our DFT code, r²SCAN single point, 2 runs (10 atoms, spin-polarised, light settings): 1.9 min (162 k-points) and 2.2 min (196 k-points) on 4 vCPUs (Intel Xeon).", "Our DFT code, r²SCAN single point with band energies (20 atoms, 256 k-points, bands at 113 k-points, spin-polarised): 2.8 min on 16 vCPUs (Intel Xeon).", "Our DFT code, r²SCAN single point with density of states (20 atoms, 81 k-points, 648-point k-mesh for the density of states, spin-polarised): 96 s on 16 vCPUs (Intel Xeon).", "Our DFT code, r²SCAN+SOC single point with density of states (20 atoms, 81 k-points, 648-point k-mesh for the density of states): 4.6 min on 16 vCPUs (Intel Xeon).", "Together these used 20 vCPU-hours."]}}